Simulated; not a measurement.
{"formula": "K2NpTaO6", "space_group": "Fm-3m", "property": "magnetic ground state among collinear orders", "method": {"name": "r²SCAN", "program": "dft", "known_error": "On compounds of Ce, Yb and the actinides in our tests, it told rightly whether a magnet has a net moment or is an antiferromagnet in 29 of 41, and gave moments to 30 of 43 that have no magnetic order."}, "notes": ["The moments are spins alone, and a site's is that within a sphere whose radius is about 0.4 of its atom's shortest bond.", "The values with spin–orbit coupling rest on a further run, with no atom moved and the spins started along c. All the others leave it out. A small change in an actinide's spin doesn't show that the coupling matters little.", "A partly filled 5f shell has several states in r²SCAN, and a calculation can end in one that is up to 0.1 eV per atom above the lowest, with another gap and another ranking of the magnetic orders.", "The moments on neptunium are the spins alone, without the orbital moment, which opposes the spin and is usually as large or larger. The real moments on neptunium, and their order, may be quite different, or they may vanish.", "r²SCAN puts the filled 5f levels of neptunium too high and the empty ones too low, so the real gap may be much wider than r²SCAN's, as it was by 1.5 to 2 eV in our tests of three dioxides.", "With spin–orbit coupling a gap in r²SCAN is usually too narrow, so it needn't be nearer the real one than the gap without."], "caution": "Some of these results are doubtful; see the notes after them.", "values": {"magnetic_order": "antiferromagnetic", "kind_of_order_is_decided_in_this_method": true, "net_moment_μB_per_formula_unit": 0.0, "site_moments_μB": {"Np": [1.81, -1.81]}, "with_spin_orbit": {"sizes_of_spin_moments_μB": {"Np": 1.68}}, "without_it_on_the_same_k_points": {"sizes_of_spin_moments_μB": {"Np": 1.81}}, "list_of_orders_from_another_structure_or_filling": [{"order": "the ground state's order (spins opposed in none of the Np–Np pairs at 5.84 Å and all at 5.87 Å)", "energy_meV_per_magnetic_atom": -3.0}, {"order": "spins opposed in 2/3 of the Np–Np pairs at 5.84 Å and 1/3 at 5.87 Å", "energy_meV_per_magnetic_atom": -1.2}, {"order": "parallel spins", "energy_meV_per_magnetic_atom": 0}, {"order": "spins opposed in 2/3 of the Np–Np pairs at 5.84 Å and 2/3 at 5.87 Å", "energy_meV_per_magnetic_atom": 0.1}]}, "structure": {"cell": {"a": 8.275}, "sites": [["K", "8c", 0.25, 0.25, 0.25], ["Np", "4a", 0, 0, 0], ["Ta", "4b", 0.5, 0.5, 0.5], ["O", "24e", 0.2592, 0, 0]], "relaxed_in": "r²SCAN", "starting_structure": "a calculated one from the Alexandria database"}, "ground_state": {"method": "r²SCAN", "program": "dft", "energy_above_hull_meV_per_atom": 33}, "notes_on_the_results": {"notes": ["By their coarse meshes of k-points, the list's energies can be several meV off.", "The runs in the list of orders had another structure, spin state or filling of the orbitals than the ground state, so their energies don't measure the coupling of its spins.", "Spins are opposed in half of the Np–Np pairs at 5.85 Å and in all at 8.27 Å. The spins form alternating (111) layers, 4.8 Å apart.", "This is the lowest state found from 12 collinear starts. The list's distances and energies, per Np, are from rougher runs with fewer k-points, on one structure close to the final one. With the two compared states relaxed and with the full k-points, this state lies 3.0 meV per Np below parallel spins.", "Parallel spins gain 341 meV per Np on leaving the crystal's symmetry, under which the electrons share a degenerate level's orbitals equally. That comes from filling some of those orbitals rather than others, together with the distortion, and mostly from the filling if the atoms hardly move. The comparison of the orders allows for it.", "Spin–orbit coupling, which the search of orders leaves out, splits an f shell's levels by itself, so the real crystal may gain nothing by distorting.", "A distortion to a lower symmetry strains the crystal by up to 0.5%, which is averaged out in the structure that is given."]}}